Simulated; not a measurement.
{"material": "amorphous Hf₈₀Ti₂₀ oxide", "family": "amorphous high-κ oxides", "design": {"base": "Hf", "second": "Ti", "second_percent": 20, "third": null, "third_percent": 0, "fourth": null, "fourth_percent": 0, "nitrogen": 0}, "nominal_atomic_percent": {"Hf": 26.67, "O": 66.67, "Ti": 6.67}, "method": "One cell of this glass, which learned potentials quenched from the melt and DFT then relaxed. One cell's values scatter about the glass's. Springs kept the hot anions from pairing. So fast a quench leaves more disorder than a real glass has, and the composition may really crystallise or unmix. VASP then calculated the cells in r²SCAN+rVV10 at one k-point, without spin. A cell counts as relaxed if no force is over 0.15 eV/Å. A learned potential proposes how the ions follow a strain or a field, and directions in which it slides are pinned. That can leave one cell's modulus a fifth too high. The moduli are Voigt's averages, an upper bound. Neighbours are counted within 1.32 times the cation's usual distance to its three nearest anions, and their means are over the cations. The mean bond length averages each kind of bond's median. The formation energy is from the elements' crystals and molecules, whose runs had their own cutoff and k-meshes, with no correction. The electrons' responses are plain r²SCAN's. The spectrum is of independent electrons on a finer mesh, with the empty bands raised by HSE06's shift. Tauc's line is fitted where α is 30,000 to 200,000 per cm, and no gap is given where it ends well below the cells' lowest transitions. The index is at 633 nm, from ε∞ in a finite field, with that spectrum's dispersion.", "check_against_measurements": {"summary": "Against measurements on dense films and bulk glasses of oxides and oxynitrides, this method's mean error, and its root-mean-square error in a change, were: density 1% low and 5% (45 cases); Young's modulus 18% low and 21% (29 cases); index 1% high and 3% (34 cases); dielectric constant κ 3% low and 37% (76 cases); Tauc gap 13% low and 23% (31 cases, and 1 with no value). Over amorphous materials of all sorts, they were 1% high and 2% for 50 bond lengths, and 1% high and 13% for 53 coordination numbers. No formation energy or thermal conductivity was compared.", "properties": {"density": {"bar": "met", "least_change_taken_as_resolved": "12%"}, "Young's modulus": {"bar": "missed, with an error in a change of 21% (23% among films), against a bar of 11% and 64% for predicting no change", "least_change_taken_as_resolved": "26%"}, "refractive index": {"bar": "missed, with an error in a change of 4.1% among films, against a bar of 3.5% and 19% for predicting no change", "least_change_taken_as_resolved": "7%"}, "dielectric constant κ": {"bar": "missed, with an error in a change of 37% (45% among films), against a bar of 15% and 90% for predicting no change", "least_change_taken_as_resolved": "57%"}, "Tauc gap": {"bar": "missed, with an error in a change of 23%, against a bar of 9% and 39% for predicting no change", "least_change_taken_as_resolved": "26%"}, "mean bond length": {"bar": "missed, with an error in a change of 2.7% among films, against a bar of 2% and 22% for predicting no change", "least_change_taken_as_resolved": "4%"}, "mean coordination number": {"bar": "missed, with an error in a change of 13% (15% among films), against a bar of 10% and 69% for predicting no change", "least_change_taken_as_resolved": "17%"}}}, "atoms_in_the_cell": {"Hf": 27, "O": 68, "Ti": 7}, "density_g_per_cm3": 8.661, "youngs_modulus_gpa": 153.684, "mean_coordination": 6.471, "mean_bond_length_angstrom": 2.076, "formation_energy_ev_per_atom": -3.642, "static_dielectric_constant": 22.065, "refractive_index": 2.177, "tauc_gap_ev": 4.307, "bulk_modulus_gpa": 138.826, "shear_modulus_gpa": 58.413, "electronic_dielectric_constant": 4.574, "hse06_gap_between_levels_at_gamma_ev": 4.441, "failures": [], "structure_from_the_learned_potential": {"cubic_cell_side_angstrom": 10.64, "positions_angstrom": {"Hf": [[3.196, 4.909, 1.37], [9.113, 6.371, 4.582], [10.204, 7.886, 9.101], [5.229, 3.657, 4.416], [2.603, 2.374, 9.916], [10.462, 1.202, 4.045], [8.007, 3.122, 6.677], [8.658, 7.487, 1.412], [5.273, 0.897, 9.066], [8.92, 9.609, 6.386], [1.443, 4.473, 4.173], [1.115, 7.387, 1.368], [3.898, 8.625, 1.535], [2.59, 1.85, 2.555], [0.929, 8.873, 4.266], [3.659, 7.595, 9.077], [1.531, 6.543, 6.741], [6.588, 6.362, 6.497], [4.124, 7.116, 4.322], [6.765, 8.4, 9.693], [0.471, 10.513, 0.415], [5.015, 4.716, 8.763], [8.073, 0.784, 1.605], [0.233, 4.617, 9.404], [6.281, 5.443, 1.303], [1.64, 9.764, 7.386], [9.369, 3.676, 2.208]], "O": [[8.155, 7.6, 6.172], [8.425, 7.206, 9.957], [9.812, 3.769, 0.227], [3.888, 0.065, 2.094], [1.688, 2.325, 4.933], [7.111, 2.113, 8.804], [8.754, 2.096, 3.264], [10.474, 8.577, 7.176], [2.691, 5.921, 5.035], [0.23, 6.967, 5.208], [4.467, 6.42, 2.391], [8.549, 9.244, 8.661], [4.022, 10.292, 5.22], [5.829, 7.023, 8.482], [2.062, 4.402, 10.335], [3.686, 9.222, 7.804], [5.498, 5.628, 4.911], [0.647, 2.805, 2.807], [3.519, 0.6, 9.769], [6.846, 0.047, 10.413], [2.911, 7.05, 0.388], [4.434, 2.873, 9.039], [4.793, 8.75, 10.365], [6.902, 4.662, 10.066], [6.445, 4.535, 7.414], [8.179, 5.049, 5.746], [1.533, 5.595, 2.325], [6.612, 7.417, 0.928], [10.053, 4.772, 3.798], [10.318, 7.671, 2.852], [8.55, 0.805, 7.184], [6.653, 0.394, 3.064], [0.157, 6.345, 10.594], [4.232, 1.773, 3.992], [5.194, 8.789, 3.274], [5.815, 4.045, 2.571], [3.962, 3.298, 6.073], [1.745, 7.806, 8.511], [9.138, 9.733, 4.322], [6.226, 9.858, 8.183], [7.978, 9.341, 1.873], [9.986, 0.372, 2.067], [5.155, 7.828, 5.968], [7.705, 7.403, 3.501], [1.084, 2.892, 8.547], [10.185, 8.643, 0.46], [1.536, 1.494, 0.753], [4.683, 5.346, 10.639], [9.303, 0.959, 10.282], [8.313, 5.454, 1.88], [3.47, 5.86, 7.976], [0.294, 10.444, 5.724], [1.982, 9.265, 0.969], [2.154, 8.397, 5.826], [9.882, 2.474, 5.831], [7.732, 2.703, 1.036], [1.461, 0.097, 3.428], [6.694, 2.705, 5.297], [10.609, 6.087, 8.038], [6.797, 9.814, 5.449], [9.138, 3.754, 8.399], [3.562, 2.865, 1.062], [2.178, 1.137, 7.109], [0.616, 10.085, 9.089], [3.147, 3.865, 3.257], [4.929, 0.979, 7.082], [2.502, 8.078, 3.163], [1.095, 4.465, 6.289]], "Ti": [[3.583, 1.591, 5.925], [8.186, 0.42, 8.994], [5.207, 9.659, 6.568], [4.936, 0.042, 3.569], [8.097, 3.342, 9.937], [0.879, 2.678, 6.659], [7.406, 9.216, 3.696]]}}, "structure_relaxed_by_dft": {"cubic_cell_side_angstrom": 10.617, "positions_angstrom": {"Hf": [[3.221, 4.894, 1.388], [9.116, 6.385, 4.567], [10.195, 7.871, 9.074], [5.17, 3.67, 4.382], [2.595, 2.373, 9.903], [10.426, 1.195, 4.045], [7.984, 3.161, 6.629], [8.65, 7.458, 1.395], [5.253, 0.888, 9.081], [8.928, 9.585, 6.38], [1.419, 4.498, 4.167], [1.112, 7.369, 1.378], [3.895, 8.603, 1.548], [2.563, 1.841, 2.555], [0.93, 8.843, 4.275], [3.649, 7.549, 9.095], [1.56, 6.529, 6.746], [6.584, 6.355, 6.472], [4.119, 7.117, 4.326], [6.744, 8.376, 9.663], [0.47, 10.483, 0.411], [4.994, 4.702, 8.723], [8.055, 0.775, 1.588], [0.237, 4.603, 9.406], [6.263, 5.446, 1.267], [1.667, 9.74, 7.386], [9.347, 3.656, 2.209]], "O": [[8.169, 7.578, 6.146], [8.403, 7.19, 9.931], [9.789, 3.749, 0.233], [3.872, 0.066, 2.087], [1.679, 2.319, 4.94], [7.09, 2.093, 8.791], [8.72, 2.072, 3.257], [10.497, 8.515, 7.128], [2.713, 5.898, 5.035], [0.29, 6.905, 5.16], [4.461, 6.444, 2.381], [8.537, 9.209, 8.606], [4.027, 10.287, 5.214], [5.815, 6.996, 8.454], [2.07, 4.407, 10.315], [3.704, 9.171, 7.788], [5.509, 5.628, 4.875], [0.629, 2.792, 2.815], [3.468, 0.58, 9.715], [6.832, 0.033, 10.41], [2.9, 7.031, 0.42], [4.442, 2.858, 9.059], [4.78, 8.736, 10.343], [6.863, 4.641, 10.023], [6.432, 4.522, 7.38], [8.179, 5.045, 5.732], [1.531, 5.572, 2.323], [6.594, 7.418, 0.92], [10.007, 4.755, 3.792], [10.276, 7.639, 2.855], [8.561, 0.81, 7.176], [6.64, 0.388, 3.054], [0.124, 6.329, 10.593], [4.214, 1.777, 3.978], [5.188, 8.777, 3.283], [5.642, 4.061, 2.485], [3.96, 3.301, 6.07], [1.75, 7.806, 8.528], [9.148, 9.676, 4.313], [6.228, 9.846, 8.171], [7.98, 9.319, 1.885], [9.967, 0.368, 2.061], [5.161, 7.813, 5.96], [7.678, 7.384, 3.483], [1.083, 2.887, 8.529], [10.168, 8.621, 0.46], [1.52, 1.499, 0.754], [4.653, 5.396, 10.573], [9.275, 0.942, 10.269], [8.276, 5.435, 1.863], [3.443, 5.849, 7.928], [0.295, 10.422, 5.727], [1.979, 9.245, 0.963], [2.177, 8.379, 5.817], [9.849, 2.49, 5.794], [7.706, 2.707, 1.038], [1.459, 0.098, 3.432], [6.672, 2.737, 5.243], [10.614, 6.073, 8.035], [6.815, 9.791, 5.46], [9.112, 3.757, 8.379], [3.548, 2.851, 1.07], [2.179, 1.127, 7.103], [0.585, 10.058, 9.052], [3.117, 3.85, 3.277], [4.911, 0.972, 7.093], [2.488, 8.054, 3.152], [1.085, 4.463, 6.283]], "Ti": [[3.574, 1.583, 5.922], [8.176, 0.409, 8.956], [5.203, 9.644, 6.568], [4.926, 0.06, 3.555], [8.067, 3.325, 9.906], [0.864, 2.68, 6.64], [7.393, 9.187, 3.687]]}}, "run_times": ["melt and quench on the learned potential PET-MAD-S 1.6 (with VASP's single points, to correct its pressure), 6 runs (99 to 102 atoms): 4,249 to 9,764 s each on 4 vCPUs (AMD EPYC, Intel Xeon).", "r²SCAN+rVV10 relaxation in VASP, 6 runs (99 to 102 atoms): 347 to 1,188 s each on 16 vCPUs (AMD EPYC, Intel Xeon).", "r²SCAN response to a field in VASP, 4 runs (99 to 102 atoms): 1,578 to 2,287 s each on 16 vCPUs (AMD EPYC).", "r²SCAN+rVV10 force constants in VASP, 4 runs (99 to 102 atoms): 641 to 985 s each on 16 vCPUs (Intel Xeon).", "r²SCAN+rVV10 elastic constants in VASP, 6 runs (99 to 102 atoms): 1,037 to 2,859 s each on 16 vCPUs (AMD EPYC, Intel Xeon).", "HSE06 levels in VASP, 4 runs (99 to 102 atoms): 203 to 519 s each on 16 vCPUs (AMD EPYC, Intel Xeon).", "r²SCAN optical spectrum in VASP, 4 runs (99 to 102 atoms): 660 to 1,382 s each on 16 vCPUs (AMD EPYC, Intel Xeon)."]}